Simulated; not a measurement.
{"formula": "SrZn(SeO3)2", "space_group": "P2_1/c", "property": "effective masses", "method": {"name": "r²SCAN without spin–orbit coupling or phonons, as the bare bands' conductivity masses, averaged over each edge's carriers at 300 K", "program": "The DFT code and BoltzTraP2 26.3.1"}, "notes": ["A carrier's mass is the harmonic mean over directions.", "The distance to the next band is the least at one k-point, among the states within 0.1 eV of the edge.", "Coordinates of k are in the reciprocal axes of the conventional cell.", "The remaining notes are on the crystal's structure and ground state.", "The gap in r²SCAN is typically 20 to 30% too narrow, by our tests."], "caution": "Some of these results are doubtful; see the notes after them.", "structure": {"cell": {"a": 4.511, "b": 14.936, "c": 10.025, "beta": 111.47}, "sites": [["Sr", "4e", 0.215, 0.1172, 0.4562], ["Zn", "4e", 0.0065, 0.1495, 0.7716], ["Se", "4e", 0.1295, 0.6949, 0.4394], ["Se", "4e", 0.4718, 0.504, 0.7221], ["O", "4e", 0.0828, 0.2113, 0.9506], ["O", "4e", 0.1006, 0.5186, 0.727], ["O", "4e", 0.1589, 0.1839, 0.2211], ["O", "4e", 0.2246, 0.6938, 0.9263], ["O", "4e", 0.3326, 0.5363, 0.1099], ["O", "4e", 0.4192, 0.115, 0.752]], "relaxed_in": "r²SCAN", "starting_structure": "a measured one from the Crystallography Open Database"}, "values": {"electron_mass_mₑ": 7.7, "electron_masses_by_direction_mₑ": {"at 7° from the normal to the ab plane": 3.2, "along b": 16, "at 7° from a": 48}, "electron_density_of_states_mass_mₑ": 12, "effective_density_of_conduction_states_at_300_K_per_cm3": 1.1e+21, "conduction_bottom_at": "near k = (0.14, 0, 0.36)", "distance_to_the_next_conduction_band_eV": 0.0, "hole_mass_mₑ": 7.7, "hole_masses_by_direction_mₑ": {"at 21° from [10−1]": 6.8, "along b": 7.0, "at 22° from [101]": 9.8}, "hole_density_of_states_mass_mₑ": 11, "effective_density_of_valence_states_at_300_K_per_cm3": 8.9e+20, "valence_top_at": "Γ", "distance_to_the_next_valence_band_eV": 0.0}, "ground_state": {"method": "r²SCAN", "program": "dft", "energy_above_hull_meV_per_atom": 0, "magnetic_order": "none"}, "notes_on_the_results": {"notes": ["HSE06 puts the conduction bottom at zone-boundary point k = (0.5, 0, 0), so the electrons' masses may differ from these."], "on_the_method": {"known_error": "We have no test on bands as narrow as its electrons' and holes', whose masses depend strongly on the functional, and whose real carriers often hop as small polarons."}}, "run_times": {"this_property": ["r²SCAN single point with band energies, 6 runs (40 atoms, 16 k-points): from 13 s (bands at 2 k-points) to 96 s (bands at 320 k-points) on 16 vCPUs (AMD EPYC), summing to 5.9 min.", "BoltzTraP2, band interpolation and Boltzmann transport (40 atoms, 17 bands, 478 irreducible k-points): 8 s on 4 vCPUs (AMD EPYC).", "Together these used 94 vCPU-minutes."]}}